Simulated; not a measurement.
{"formula": "ScRuP", "space_group": "Pnma", "property": "Bader charges", "method": {"name": "r²SCAN, with Bader's analysis of the density", "program": "our DFT code", "known_error": "In our tests on over 100 crystals, our DFT code's and VASP's mean charges of an element differed by 0.01 e in the median, and by about 0.3 e at most, in perchlorates, where our DFT code's match a calculation with all the electrons."}, "notes": ["A Bader charge is not an oxidation state: in a salt it's usually smaller, and in an alloy it also counts how the atoms share the space.", "Our own script averages the atoms' charges, and gives any maximum of the density on a bond between two like atoms of a non-metal or metalloid to those atoms.", "Electrons between the atoms, as in an electride, count as an atom's unless the density has a maximum there."], "values": {"mean_charges_e": {"Sc": 1.57, "Ru": -0.6, "P": -0.97}, "mean_basin_volumes_Å3": {"Sc": 10.2, "Ru": 17.9, "P": 17.0}}, "structure": {"cell": {"a": 6.358, "b": 3.913, "c": 7.255}, "sites": [["Sc", "4c", 0.0192, 0.25, 0.1826], ["Ru", "4c", 0.1532, 0.25, 0.5617], ["P", "4c", 0.2831, 0.25, 0.8779]], "relaxed_in": "r²SCAN", "starting_structure": "a calculated one from the Open Quantum Materials Database"}, "ground_state": {"method": "r²SCAN", "program": "our DFT code", "energy_above_hull_meV_per_atom": 57, "magnetic_order": "none"}, "notes_on_the_results": {"notes": ["The remaining notes are on the crystal's structure and ground state.", "The crystal lies 57 meV per atom above another structure of this formula, one from the Materials Project in space group P-62m."]}, "run_times": {"this_property": ["Our DFT code, r²SCAN single point with Bader charges (12 atoms, 500 k-points): 98 s on 4 vCPUs (Intel Xeon)."]}}